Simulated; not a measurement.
{"formula": "CaHgO2", "space_group": "R-3m", "property": "band gap under pressure", "method": {"name": "r²SCAN, from cells of slightly less and more volume with the shape and atoms relaxed, at 0 K", "program": "dft", "known_error": "In our tests of r²SCAN on nine mostly stiff crystals without moments, the gap's dE/d ln V was on average 1.0 eV from the measured one and its dE/dP 7 meV per GPa, though a soft crystal's error per GPa can be many times that."}, "notes": ["The slopes leave out spin–orbit coupling, which can change them.", "The remaining notes are on the crystal's structure and ground state.", "The gap in r²SCAN is typically 20 to 30% too narrow, by our tests."], "structure": {"cell": {"a": 3.575, "c": 18.699}, "sites": [["Ca", "3a", 0, 0, 0], ["Hg", "3b", 0, 0, 0.5], ["O", "6c", 0, 0, 0.3949]], "relaxed_in": "r²SCAN", "starting_structure": "a calculated one from the Materials Project"}, "values": {"gap_slope_with_pressure_meV_per_GPa": 22.6, "gap_slope_with_log_volume_eV": -1.55, "least_direct_gap_slope_with_log_volume_eV": 1.98, "hydrostatic_bulk_modulus_GPa": 68.5}, "ground_state": {"method": "r²SCAN", "program": "dft", "energy_above_hull_meV_per_atom": 0, "band_gap_eV": 2.82, "band_gap_with_spin_orbit_eV": 2.8, "magnetic_order": "none"}, "notes_on_the_results": {"notes": ["With 2% less and more volume (steps of 0.02 in ln V), and the shape and atoms relaxed, the pressure changes by +1.43 and −1.31 GPa, which is a bulk modulus of 68.5 GPa. Each 1% of volume changes a by 0.47% and c by 0.06%.", "The r²SCAN gap changes by +31 meV when squeezed and by −31 meV when stretched, so dE/d ln V is −1.55 eV and dE/dP is 22.6 meV per GPa.", "The least direct gap changes by −41 meV when squeezed and by +38 meV when stretched, so its dE/d ln V is 1.98 eV and its dE/dP is −28.8 meV per GPa."]}, "run_times": {"this_property": ["r²SCAN relaxation in a fixed cell, 5 runs (4 atoms, 578 k-points): from 7 s (1 step) to 11 s (3 steps) on 4 vCPUs (AMD EPYC), summing to 42 s.", "r²SCAN single point with band energies, 3 runs (4 atoms, 196 k-points, bands at 35 k-points): 6 to 8 s each on 4 vCPUs (AMD EPYC), summing to 20 s.", "Together these used 4.1 vCPU-minutes."]}}